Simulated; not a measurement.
{"formula": "C10H13CuN3O6", "space_group": "P-1", "property": "orbital make-up of the electronic states", "method": {"name": "r²SCAN+rVV10, with Löwdin's projections of the states", "program": "our DFT code", "known_error": "In our tests on 61 crystals, our DFT code and VASP agreed within 0.05 eV on a centre and 1 point on a share nine times in ten, but another choice of orbitals often changes a share by 10 to 60% of itself, and typically moves a centre by 0.1 eV, or by 0.3 for an early metal's d and 0.7 for a metal's p."}, "notes": ["Our DFT code projects the states on free atoms' orbitals, made orthogonal by Löwdin's method, and our own script averages over energy, so counts and shares are approximate.", "A shell's centre is the mean energy of the middle 80% of its filled states, over all its element's atoms, and its marks are the means around their 10% and 90% points. Its count includes its share of the bonds, so a formally empty shell has one too.", "What a shell has below the lowest energy that is counted, as in the 2s bands of N, O and F, is left out, so its count can be short.", "Energies are from the valence-band top, and states are counted down to −12 eV. A shell may have gaps between its marks, so its centre is a mean and needn't be a level. Weight in a distant band can pull a mark far out, and the centre too.", "The shares of the highest filled and the lowest empty state are means over any states that are degenerate with them. Those within 0.3 eV can differ, since a flatter band nearby can outweigh that state.", "The rest of the states lies in shells that aren't named, such as most elements' outer s, or in no orbital, as between the atoms. Most metals' empty p shells aren't projected on, so their neighbours' counts and shares take in part of that weight.", "The remaining notes are on the crystal's structure and ground state.", "r²SCAN binds monovalent Cu in oxides too weakly against divalent Cu and the metal, by about 0.1 eV for each Cu atom in our test against measurement. So it makes Cu₂O unstable against CuO and Cu, though the real one is stable.", "Without a U, the gap in r²SCAN+rVV10 of a compound with moments on an open d shell can be several times too narrow.", "r²SCAN+rVV10 can choose the wrong magnetic order, or give one to a crystal that really has none."], "caution": "The crystal's structure or ground state is in some doubt; see the notes after the results.", "values": {"filled_shells": {"N 2p": {"electrons_per_atom": 3.5, "centre_eV": -4.93, "lower_mark_eV": -9.0, "upper_mark_eV": -0.8}, "H 1s": {"electrons_per_atom": 0.6, "centre_eV": -6.19, "lower_mark_eV": -9.5, "upper_mark_eV": -3.1}, "Cu 3d": {"electrons_per_atom": 9.3, "centre_eV": -1.98, "lower_mark_eV": -4.1, "upper_mark_eV": -0.5}, "C 2p": {"electrons_per_atom": 2.6, "centre_eV": -5.5, "lower_mark_eV": -9.5, "upper_mark_eV": -1.5}, "O 2p": {"electrons_per_atom": 4.7, "centre_eV": -4.03, "lower_mark_eV": -8.1, "upper_mark_eV": -1.1}}, "shares_within_0.3_eV_of_the_valence_band_top_percent": {"O 2p": 33, "N 2p": 22, "C 2p": 20, "Cu 3d": 18, "H 1s": 1, "the rest": 5}, "shares_within_0.3_eV_of_the_conduction_band_bottom_percent": {"Cu 3d": 59, "O 2p": 15, "N 2p": 14, "C 2p": 2, "H 1s": 2, "the rest": 8}, "shares_of_the_highest_filled_state_percent": {"O 2p": 32, "Cu 3d": 31, "N 2p": 24, "C 2p": 4, "H 1s": 2, "the rest": 8}, "shares_of_the_lowest_empty_state_percent": {"Cu 3d": 59, "O 2p": 15, "N 2p": 14, "C 2p": 2, "H 1s": 2, "the rest": 7}}, "structure": {"cell": {"a": 5.461, "b": 6.534, "c": 17.027, "alpha": 91.86, "beta": 95.13, "gamma": 106.22}, "sites": [["N", "2i", 0.1253, 0.305, 0.0524], ["N", "2i", 0.1304, 0.7723, 0.6046], ["N", "2i", 0.3841, 0.9463, 0.2124], ["H", "2i", 0.0276, 0.4598, 0.6416], ["H", "2i", 0.0345, 0.8773, 0.5844], ["H", "2i", 0.0941, 0.8366, 0.2838], ["H", "2i", 0.2352, 0.33, 0.8266], ["H", "2i", 0.2363, 0.4588, 0.4014], ["H", "2i", 0.1878, 0.7528, 0.4834], ["H", "2i", 0.249, 0.5444, 0.5389], ["H", "2i", 0.293, 0.3791, 0.1569], ["H", "2i", 0.3707, 0.3705, 0.9648], ["H", "2i", 0.3392, 0.8809, 0.0145], ["H", "2i", 0.3555, 0.2479, 0.6041], ["H", "2i", 0.3504, 0.9561, 0.8679], ["H", "2i", 0.4634, 0.3661, 0.6881], ["Cu", "2i", 0.3759, 0.9227, 0.6959], ["C", "2i", 0.0247, 0.7677, 0.0843], ["C", "2i", 0.041, 0.2497, 0.8383], ["C", "2i", 0.0552, 0.4059, 0.3637], ["C", "2i", 0.0974, 0.3399, 0.2811], ["C", "2i", 0.1421, 0.8414, 0.2235], ["C", "2i", 0.1754, 0.3097, 0.9801], ["C", "2i", 0.2665, 0.7155, 0.5406], ["C", "2i", 0.2802, 0.8684, 0.0736], ["C", "2i", 0.4491, 0.1679, 0.4465], ["C", "2i", 0.4523, 0.9572, 0.1381], ["O", "2i", 0.0867, 0.8002, 0.7575], ["O", "2i", 0.3034, 0.4298, 0.2542], ["O", "2i", 0.3121, 0.1818, 0.5002], ["O", "2i", 0.3451, 0.3798, 0.1025], ["O", "2i", 0.3241, 0.2509, 0.6598], ["O", "2i", 0.362, 0.0664, 0.3801]], "relaxed_in": "r²SCAN+rVV10", "starting_structure": "a measured one from the Crystallography Open Database"}, "ground_state": {"method": "r²SCAN+rVV10", "program": "our DFT code", "energy_above_hull_meV_per_atom": 239, "magnetic_order": "antiferromagnetic", "kind_of_order_is_decided_in_this_method": false}, "notes_on_the_results": {"notes": ["The remaining notes are on the crystal's structure and ground state.", "The magnetic order is undecided, since the lowest states are too close to rank with confidence."]}, "run_times": {"this_property": ["Our DFT code, r²SCAN+rVV10 single point with density of states (66 atoms, 60 k-points, 396-point k-mesh for the density of states, spin-polarised): 12 min on 16 vCPUs (AMD EPYC)."]}}